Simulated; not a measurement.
{"formula": "SrCaAs2", "space_group": "P-62m", "property": "band gap", "method": {"name": "HSE06, without phonons or spin–orbit coupling, but for the values that name the coupling", "program": "dft"}, "notes": ["In our tests on 16 gaps under 4 eV, HSE06 with the coupling was 0.2 eV narrower than measured on average, and it can be 1 eV narrower in an ionic crystal."], "structure": {"cell": {"a": 8.027, "c": 6.083}, "sites": [["Sr", "3f", 0.3544, 0, 0], ["Ca", "3g", 0.6856, 0, 0.5], ["As", "2e", 0, 0, 0.2118], ["As", "4h", "1/3", "2/3", 0.2946]], "relaxed_in": "r²SCAN+rVV10", "starting_structure": "a calculated one, made by putting other elements into a structure from the Materials Project or the Crystallography Open Database and relaxing it with the learned potential PET-OMat"}, "values": {"band_gap_eV": 0.67, "gap_type": "indirect", "valence_top_at": "Γ", "conduction_bottom_at": "A", "least_direct_gap_eV": 1.51, "least_direct_gap_at": "H", "band_gap_with_spin_orbit_eV": 0.59}, "ground_state": {"method": "r²SCAN+rVV10", "program": "dft", "energy_above_hull_meV_per_atom": 9, "band_gap_eV": 0.34, "magnetic_order": "none"}, "notes_on_the_results": {"notes": ["The gap with spin–orbit coupling is HSE06's, less the 0.08 eV that the coupling takes from the gap in r²SCAN on this structure.", "The remaining notes are on the crystal's structure and ground state.", "The crystal lies 9 meV per atom above another structure of this formula, one from our own calculations in space group P6_3/mmc."], "on_the_method": {"known_error": "In our tests on 27 semiconductors to which it gave under 1 eV, HSE06 missed the measured gap by 0.2 eV on average."}}, "run_times": {"this_property": ["HSE06 single point with band energies (12 atoms, 80 k-points, bands at 4 k-points): 78 s on 16 vCPUs (AMD EPYC).", "r²SCAN single point, 2 runs (12 atoms): 14 s (36 k-points) and 25 s (150 k-points) on 4 vCPUs (AMD EPYC).", "r²SCAN single point with band energies (12 atoms, 80 k-points, bands at 64 k-points): 14 s on 16 vCPUs (AMD EPYC).", "r²SCAN single point with band energies, 2 runs (12 atoms, 80 k-points): 29 s (bands at 22 k-points) and 29 s (bands at 21 k-points) on 4 vCPUs (AMD EPYC).", "r²SCAN+SOC single point with band energies (12 atoms, 80 k-points, with a search for the band edges over many further k-points): 48 s on 16 vCPUs (AMD EPYC).", "Together these used 44 vCPU-minutes.", "Of these, the runs added for a study of the band edges with spin–orbit coupling (methods run: r²SCAN, r²SCAN+SOC) used 23 vCPU-minutes.", "A calculation may also rest on runs that weren't added for it."]}}